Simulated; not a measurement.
{"formula": "Ni5Rh4Zn", "space_group": "C2/m", "property": "orbital make-up of the electronic states", "method": {"name": "r²SCAN, with Löwdin's projections of the states", "program": "our DFT code", "known_error": "In our tests on 61 crystals, our DFT code and VASP agreed within 0.05 eV on a centre and 1 point on a share nine times in ten, but another choice of orbitals often changes a share by 10 to 60% of itself, and typically moves a centre by 0.1 eV, or by 0.3 for an early metal's d and 0.7 for a metal's p."}, "notes": ["Our DFT code projects the states on free atoms' orbitals, made orthogonal by Löwdin's method, and our own script averages over energy, so counts and shares are approximate.", "A shell's centre is the mean energy of the middle 80% of its filled states, over all its element's atoms, and its marks are the means around their 10% and 90% points. Its count includes its share of the bonds, so a formally empty shell has one too.", "In our tests against measurement (in arXiv:1505.05245 and arXiv:2007.11150), r²SCAN put the d states of Zn and Cd 1.6 to 3.2 eV too high.", "Energies are from the Fermi level, and states are counted down to −12 eV, or −17 for Zn 3d. A shell may have gaps between its marks, so its centre is a mean and needn't be a level. Weight in a distant band can pull a mark far out, and the centre too.", "Densities of states are of both spins, and are converged to about 5%, except beside narrow peaks and in dips. Those at the Fermi level are averaged over about 0.1 eV, so beside a steep edge they take in its tail.", "The rest of the states lies in shells that aren't named, such as most elements' outer s, or in no orbital, as between the atoms. Most metals' empty p shells aren't projected on, so their neighbours' counts and shares take in part of that weight.", "The remaining notes are on the crystal's structure and ground state.", "r²SCAN can give a metal moments that are too large, or that the real one lacks, and can choose the wrong order."], "caution": "The crystal's structure or ground state is in some doubt; see the notes after the results.", "values": {"filled_shells": {"Ni 3d": {"electrons_per_atom": 8.7, "centre_eV": -2.16, "lower_mark_eV": -4.2, "upper_mark_eV": -0.6}, "Rh 4d": {"electrons_per_atom": 8.4, "centre_eV": -2.87, "lower_mark_eV": -5.2, "upper_mark_eV": -0.6}, "Zn 3d": {"electrons_per_atom": 10.0, "centre_eV": -7.24, "lower_mark_eV": -7.4, "upper_mark_eV": -6.3}}, "states_at_the_fermi_level_per_eV_per_atom": 1.03, "mean_states_per_eV_per_atom_in_ranges_from_the_fermi_level": {"−1.5 to 0 eV": 1.68, "−0.3 to 0 eV": 1.11, "0 to 0.3 eV": 1.03, "0 to 1.5 eV": 0.71}, "shares_at_the_fermi_level_percent": {"Ni 3d": 53, "Rh 4d": 37, "the rest": 10}, "states_at_the_fermi_level_per_eV_per_atom_of_its_element": {"Ni 3d": 1.09, "Rh 4d": 0.96, "Zn 3d": 0.025}}, "structure": {"cell": {"a": 13.197, "b": 3.677, "c": 5.193, "beta": 102.77}, "sites": [["Ni", "2a", 0, 0, 0], ["Ni", "4i", 0.1975, 0, 0.0965], ["Ni", "4i", 0.3995, 0, 0.7067], ["Rh", "4i", 0.2012, 0, 0.6019], ["Rh", "4i", 0.4017, 0, 0.1906], ["Zn", "2c", 0, 0, 0.5]], "relaxed_in": "r²SCAN", "starting_structure": "a calculated one from the Alexandria database"}, "ground_state": {"method": "r²SCAN", "program": "our DFT code", "energy_above_hull_meV_per_atom": 64, "magnetic_order": "ferromagnetic"}, "notes_on_the_results": {"notes": ["Within 1.5 eV of the Fermi level the density of states, per eV and atom and averaged over about 0.1 eV, is highest (2.15) at the lower end of that range. Within 1.5 eV of the Fermi level it is lowest (0.29) at +1.40 eV.", "The remaining notes are on the crystal's structure and ground state.", "The ground state leaves out spin–orbit coupling, which is strong on Rh, and can change or remove the moments, and with them the order and any gap."]}, "run_times": {"this_property": ["Our DFT code, r²SCAN single point with density of states (10 atoms, 700 k-points, 4,693-point k-mesh for the density of states, spin-polarised): 2.9 min on 16 vCPUs (AMD EPYC)."]}}